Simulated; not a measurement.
{"material": "amorphous Si₆₄Mg₂₇Ti₉ oxide", "family": "silicate glasses and oxynitrides", "design": {"base": "Si", "second": "Mg", "second_percent": 27, "third": "Ti", "third_percent": 9, "fourth": null, "fourth_percent": 0, "nitrogen": 0}, "nominal_atomic_percent": {"Mg": 9.89, "O": 63.37, "Si": 23.44, "Ti": 3.3}, "method": "One cell of this glass, which learned potentials quenched from the melt and DFT then relaxed. One cell's values scatter about the glass's. Springs kept the hot anions from pairing. So fast a quench leaves more disorder than a real glass has, and the composition may really crystallise or unmix. VASP then calculated the cells in r²SCAN+rVV10 at one k-point, without spin. A cell counts as relaxed if no force is over 0.15 eV/Å. A learned potential proposes how the ions follow a strain or a field, and directions in which it slides are pinned. That can leave one cell's modulus a fifth too high. The moduli are Voigt's averages, an upper bound. Neighbours are counted within 1.32 times the cation's usual distance to its three nearest anions, and their means are over the cations. The mean bond length averages each kind of bond's median. The formation energy is from the elements' crystals and molecules, whose runs had their own cutoff and k-meshes, with no correction. The electrons' responses are plain r²SCAN's. The spectrum is of independent electrons on a finer mesh, with the empty bands raised by HSE06's shift. Tauc's line is fitted where α is 30,000 to 100,000 per cm, and no gap is given where it ends well below the cells' lowest transitions. The index is at 633 nm, from ε∞ in a finite field, with that spectrum's dispersion.", "check_against_measurements": {"summary": "Against measurements on dense films and bulk glasses of oxides and oxynitrides, this method's mean error, and its root-mean-square error in a change, were: density 1% low and 5% (45 cases); Young's modulus 18% low and 21% (29 cases); index 1% high and 3% (34 cases); dielectric constant κ 3% low and 37% (76 cases); Tauc gap 13% low and 23% (31 cases, and 1 with no value). Over amorphous materials of all sorts, they were 1% high and 2% for 50 bond lengths, and 1% high and 13% for 53 coordination numbers. No formation energy or thermal conductivity was compared.", "properties": {"density": {"bar": "met", "least_change_taken_as_resolved": "12%"}, "Young's modulus": {"bar": "missed, with an error in a change of 21% (23% among films), against a bar of 11% and 64% for predicting no change", "least_change_taken_as_resolved": "26%"}, "refractive index": {"bar": "missed, with an error in a change of 4.1% among films, against a bar of 3.5% and 19% for predicting no change", "least_change_taken_as_resolved": "7%"}, "dielectric constant κ": {"bar": "missed, with an error in a change of 37% (45% among films), against a bar of 15% and 90% for predicting no change", "least_change_taken_as_resolved": "57%"}, "Tauc gap": {"bar": "missed, with an error in a change of 23%, against a bar of 9% and 39% for predicting no change", "least_change_taken_as_resolved": "26%"}, "mean bond length": {"bar": "missed, with an error in a change of 2.7% among films, against a bar of 2% and 22% for predicting no change", "least_change_taken_as_resolved": "4%"}, "mean coordination number": {"bar": "missed, with an error in a change of 13% (15% among films), against a bar of 10% and 69% for predicting no change", "least_change_taken_as_resolved": "17%"}}}, "atoms_in_the_cell": {"Mg": 10, "O": 64, "Si": 24, "Ti": 3}, "density_g_per_cm3": 2.51, "mean_coordination": 4.27, "mean_bond_length_angstrom": 1.772, "formation_energy_ev_per_atom": -2.976, "failures": ["It gave no elastic constants. They came out unstable, which this method's noise can cause."], "structure_from_the_learned_potential": {"cubic_cell_side_angstrom": 11.154, "positions_angstrom": {"Mg": [[0.255, 6.557, 7.695], [2.585, 7.29, 9.311], [7.955, 5.408, 7.39], [10.652, 4.433, 2.59], [5.339, 5.119, 4.903], [3.064, 5.985, 3.166], [8.494, 1.769, 6.722], [6.245, 6.804, 9.891], [0.923, 2.07, 10.874], [3.106, 0.082, 11.144]], "O": [[3.37, 4.018, 10.089], [0.364, 3.411, 4.106], [3.394, 7.693, 2.239], [7.171, 9.975, 9.105], [10.11, 3.033, 6.766], [8.289, 9.585, 2.467], [10.295, 7.918, 2.784], [2.3, 6.905, 7.372], [1.073, 5.097, 6.184], [7.617, 7.316, 8.577], [9.545, 3.35, 1.332], [4.475, 6.337, 9.176], [5.446, 10.447, 6.657], [4.786, 0.895, 4.802], [3.28, 4.533, 7.518], [7.487, 3.359, 7.292], [5.41, 1.562, 7.954], [7.685, 6.475, 2.981], [2.21, 0.995, 9.737], [10.711, 2.846, 9.645], [1.074, 6.021, 2.806], [2.434, 2.539, 2.613], [10.889, 5.566, 9.338], [6.033, 6.604, 0.776], [10.65, 10.527, 2.26], [2.023, 9.892, 2.699], [4.652, 1.987, 1.214], [5.7, 0.075, 11.07], [9.784, 5.65, 6.811], [8.276, 9.265, 6.83], [5.553, 8.583, 10.505], [2.516, 6.329, 11.02], [8.433, 4.515, 10.516], [9.483, 5.016, 4.208], [9.834, 9.777, 4.648], [5.77, 9.206, 1.992], [10.422, 5.906, 1.026], [3.068, 0.405, 7.273], [9.619, 9.177, 9.057], [7.292, 1.001, 5.561], [6.639, 0.526, 2.284], [7.144, 5.608, 5.495], [0.989, 0.857, 3.785], [8.916, 7.467, 5.077], [1.131, 3.966, 0.319], [0.954, 1.876, 7.655], [0.829, 8.064, 9.095], [4.697, 3.249, 3.583], [4.507, 10.462, 9.071], [10.749, 8.474, 6.841], [7.242, 2.224, 0.316], [5.152, 3.301, 6.026], [1.453, 0.656, 1.04], [6.983, 4.326, 1.659], [3.513, 4.497, 1.492], [5.195, 5.828, 3.101], [5.561, 4.109, 8.614], [9.533, 1.001, 8.115], [3.457, 5.681, 5.124], [2.696, 2.487, 5.155], [0.961, 8.11, 1.06], [6.422, 9.989, 4.314], [0.782, 10.502, 8.196], [3.296, 9.318, 0.417]], "Si": [[6.837, 10.144, 2.782], [2.594, 5.607, 6.489], [8.161, 8.864, 8.409], [2.314, 8.746, 1.604], [0.133, 6.969, 1.884], [0.984, 11.126, 2.426], [8.097, 3.602, 0.676], [5.822, 10.061, 9.939], [6.134, 1.269, 0.943], [4.595, 0.17, 7.693], [3.878, 3.066, 2.175], [6.475, 5.783, 2.147], [6.093, 0.027, 5.349], [9.789, 9.421, 3.05], [11.1, 9.145, 8.374], [4.114, 4.798, 8.874], [8.294, 6.125, 4.454], [1.768, 0.629, 8.229], [4.294, 2.401, 4.948], [9.456, 8.753, 5.846], [5.951, 3.018, 7.478], [2.532, 4.78, 0.129], [10.579, 2.186, 8.15], [1.55, 2.355, 3.987]], "Ti": [[10.397, 4.633, 10.639], [10.59, 4.468, 5.733], [4.845, 8.084, 1.064]]}}, "structure_relaxed_by_dft": {"cubic_cell_side_angstrom": 11.131, "positions_angstrom": {"Mg": [[0.272, 6.564, 7.672], [2.631, 7.311, 9.281], [7.956, 5.383, 7.341], [10.652, 4.423, 2.57], [5.346, 5.091, 4.875], [3.061, 5.978, 3.181], [8.489, 1.76, 6.676], [6.25, 6.764, 9.861], [0.93, 2.099, 10.875], [3.09, 0.072, 11.086]], "O": [[3.353, 4.02, 10.093], [0.363, 3.415, 4.099], [3.362, 7.68, 2.249], [7.134, 9.932, 9.119], [10.073, 3.066, 6.758], [8.261, 9.545, 2.461], [10.288, 7.914, 2.808], [2.311, 6.879, 7.359], [1.084, 5.068, 6.172], [7.612, 7.293, 8.551], [9.551, 3.326, 1.321], [4.483, 6.312, 9.129], [5.411, 10.391, 6.638], [4.765, 0.88, 4.781], [3.271, 4.492, 7.513], [7.483, 3.341, 7.279], [5.411, 1.522, 7.956], [7.689, 6.476, 2.949], [2.203, 1.04, 9.71], [10.702, 2.874, 9.631], [1.076, 6.007, 2.789], [2.437, 2.555, 2.615], [10.864, 5.578, 9.304], [6.041, 6.548, 0.742], [10.613, 10.526, 2.246], [2.005, 9.873, 2.703], [4.66, 2.017, 1.216], [5.635, 0.067, 11.043], [9.782, 5.683, 6.773], [8.251, 9.279, 6.831], [5.492, 8.523, 10.477], [2.587, 6.368, 11.011], [8.409, 4.503, 10.502], [9.49, 5.038, 4.177], [9.81, 9.79, 4.643], [5.751, 9.11, 1.959], [10.376, 5.908, 1.027], [3.053, 0.422, 7.245], [9.602, 9.161, 9.059], [7.265, 0.966, 5.55], [6.584, 0.478, 2.276], [7.147, 5.578, 5.458], [0.984, 0.866, 3.785], [8.877, 7.485, 5.066], [1.124, 4.013, 0.342], [0.942, 1.904, 7.618], [0.858, 8.06, 9.073], [4.704, 3.26, 3.593], [4.457, 10.404, 9.048], [10.723, 8.479, 6.836], [7.247, 2.183, 0.322], [5.151, 3.28, 6.033], [1.465, 0.67, 1.042], [6.985, 4.285, 1.679], [3.512, 4.518, 1.509], [5.197, 5.836, 3.078], [5.549, 4.053, 8.63], [9.51, 1.018, 8.099], [3.467, 5.645, 5.117], [2.694, 2.498, 5.157], [0.941, 8.1, 1.045], [6.374, 9.923, 4.298], [0.775, 10.509, 8.195], [3.271, 9.299, 0.411]], "Si": [[6.79, 10.067, 2.763], [2.604, 5.574, 6.482], [8.143, 8.848, 8.405], [2.294, 8.733, 1.598], [0.119, 6.965, 1.887], [0.975, 11.114, 2.423], [8.091, 3.566, 0.68], [5.767, 10.008, 9.93], [6.11, 1.25, 0.94], [4.571, 0.146, 7.675], [3.885, 3.084, 2.182], [6.484, 5.759, 2.13], [6.062, 11.124, 5.331], [9.762, 9.417, 3.046], [11.084, 9.143, 8.374], [4.111, 4.766, 8.865], [8.29, 6.135, 4.429], [1.758, 0.662, 8.203], [4.292, 2.391, 4.95], [9.428, 8.765, 5.841], [5.949, 2.982, 7.481], [2.538, 4.813, 0.151], [10.55, 2.211, 8.136], [1.554, 2.359, 3.989]], "Ti": [[10.368, 4.652, 10.612], [10.574, 4.481, 5.705], [4.802, 7.976, 1.047]]}}, "run_times": ["melt and quench on the learned potential PET-MAD-S 1.6 (with VASP's single points, to correct its pressure), 6 runs (101 atoms): 3,613 to 4,026 s each on 4 vCPUs (Intel Xeon).", "r²SCAN+rVV10 relaxation in VASP, 6 runs (101 atoms): 296 to 622 s each on 16 vCPUs (AMD EPYC, Intel Xeon).", "r²SCAN response to a field in VASP, 4 runs (101 atoms): 1,320 to 2,989 s each on 16 vCPUs (AMD EPYC).", "r²SCAN+rVV10 force constants in VASP, 4 runs (101 atoms): 428 to 834 s each on 16 vCPUs (AMD EPYC).", "r²SCAN+rVV10 elastic constants in VASP, 5 runs (101 atoms): 759 to 2,054 s each on 16 vCPUs (AMD EPYC, Intel Xeon).", "HSE06 levels in VASP, 4 runs (101 atoms): 115 to 197 s each on 16 vCPUs (AMD EPYC, Intel Xeon).", "r²SCAN optical spectrum in VASP, 4 runs (101 atoms): 465 to 563 s each on 16 vCPUs (AMD EPYC, Intel Xeon).", "r²SCAN+rVV10 elastic constants in VASP, with no result: 1,177 s on 16 vCPUs (AMD EPYC)."]}